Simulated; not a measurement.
{"formula": "AgGa4S7", "space_group": "Pmn2_1", "property": "Bader charges", "method": {"name": "r²SCAN+rVV10, with Bader's analysis of the density", "program": "our DFT code", "known_error": "In our tests on over 100 crystals, our DFT code's and VASP's mean charges of an element differed by 0.01 e in the median, and by about 0.3 e at most, in perchlorates, where our DFT code's match a calculation with all the electrons."}, "notes": ["Sites are numbered by element in the order of the structure's list, and are given only where an element's atoms differ by 0.05 e or more.", "A Bader charge is not an oxidation state: in a salt it's usually smaller, and in an alloy it also counts how the atoms share the space.", "Our own script averages the atoms' charges, and gives any maximum of the density on a bond between two like atoms of a non-metal or metalloid to those atoms.", "The remaining notes are on the crystal's structure and ground state.", "r²SCAN+rVV10 can choose the wrong magnetic order, or give one to a crystal that really has none."], "caution": "The crystal's structure or ground state is in some doubt; see the notes after the results.", "values": {"mean_charges_e": {"Ag": 0.44, "Ga": 1.31, "S": -0.81}, "charges_of_unlike_sites_e": {"S1": -0.85, "S2": -0.7, "S3": -0.82, "S4": -0.9}, "mean_basin_volumes_Å3": {"Ag": 26.4, "Ga": 12.5, "S": 28.5}}, "structure": {"cell": {"a": 14.248, "b": 6.572, "c": 6.139}, "sites": [["Ag", "2a", 0, 0.1663, 0], ["Ga", "4b", 0.1272, 0.6711, 0.1101], ["Ga", "4b", 0.2395, 0.8262, 0.5938], ["S", "2a", 0, 0.802, 0.9412], ["S", "4b", 0.1089, 0.6666, 0.4734], ["S", "4b", 0.143, 0.3603, 0.9491], ["S", "4b", 0.243, 0.1575, 0.4691]], "relaxed_in": "r²SCAN+rVV10", "starting_structure": "a calculated one from the Alexandria database"}, "ground_state": {"method": "r²SCAN+rVV10", "program": "our DFT code", "energy_above_hull_meV_per_atom": 133, "magnetic_order": "ferromagnetic", "kind_of_order_is_decided_in_this_method": false}, "notes_on_the_results": {"notes": ["The basins leave out 4% of the cell, where the density is under 0.001 electrons per bohr³.", "The remaining notes are on the crystal's structure and ground state.", "The magnetic order is undecided, since the lowest states are too close to rank with confidence.", "In r²SCAN+rVV10, a gap as narrow as this crystal's is often half the real one, or less."]}, "run_times": {"this_property": ["Our DFT code, r²SCAN+rVV10 single point with Bader charges (24 atoms, 168 k-points, spin-polarised): 3.4 min on 16 vCPUs (Intel Xeon)."]}}